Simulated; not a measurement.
{"material": "amorphous Al₀.₉Sc₀.₁O₁.₅ on GaN", "family": "amorphous insulators on GaN and silicon carbide", "design": {"channel": "GaN", "host": "Al", "guest": "Sc", "share": 0.1, "nitrogen": 0}, "what": "one cell of amorphous Al₀.₉Sc₀.₁O₁.₅", "formula": "Al45Sc5O75", "method": "Quenched from the melt with the learned potential PET-MAD, which also gave the vibrations, and relaxed with its cell in r²SCAN (our DFT code). The gap with vibrations is from one snapshot, so its difference from the gap at rest is noisy. A gap is at Γ. It passes over one filled level for every 20 anions, and up to as many empty ones that are spread over fewer than ten atoms. The number of empty levels that are passed over is 4 in r²SCAN, 0 in HSE06, and in dielectric-dependent PBE0 0 at rest and 0 in the snapshot. So those four gaps may not all end on the same level. With no empty level passed over in each, and the same filled ones, the gaps would be 4.32, 5.45, 7.17 and 6.98 eV. Our DFT code is version 0.2.0, and VASP is version 6.6.1, in our patched build r10. PET-MAD gives forces in two ways, as the gradient of its energy and by a quicker direct prediction, which needn't agree with it. This cell was quenched with the gradient, and the glasses in the method's own check against measurements with the direct forces. The optical permittivity is from r²SCAN in VASP.", "check_against_measurements": {"summary": "Barriers for holes were compared with 18 photoemission values from three groups, mostly of simple oxides on GaN. A change of insulator within one group's values was 0.63 eV off, against 1.03 eV for predicting no change, but among the metal oxides alone it was hardly better than predicting no change. Barriers for electrons failed the same check (1.6 eV off, no better than no change), and oxynitrides, the interface's own dipole and the other properties are unchecked.", "properties": {"barrier for holes": {"bar": "missed, with an error in a change of 0.63 eV, where 0.5 was allowed and predicting no change gives 1.03", "least_change_taken_as_resolved": "0.65 eV"}}, "failed": {"barrier for electrons": "an error in a change of 1.63 eV, against a bar of 0.50 and 1.60 for predicting no change"}}, "known_limit": "Against 12 measured cases on GaN and SiC, ten of this method's conduction edges were within about 0.8 eV, as often high as low. MgO's was about 3 eV too low, and that of an oxide of Al and Ti 1.5 eV too high. So a change in the barrier for electrons between insulators was no better than predicting none.", "caveats": ["By our own rule, a cell is partly crystallised if its cations' strongest Bragg peak is over half a perfect crystal's. Glassy ones have 0.15 to 0.4 of it, and some lie between.", "The hybrid's gaps of these glasses can miss those of real films by about 2 eV either way. Silica's is 9.9 eV against a measured 8.9 (Afanas'ev and Stesmans, 2000), and MgO's barriers on GaN are 2.3 eV for holes and 0.1 for electrons, against a measured 1.2 and 2.8 (Supardan and colleagues, 2019)."], "quench_ps": 14.4, "partly_crystallised": false, "density_g_cm3": 3.175, "optical_permittivity_zz": 2.892, "gap_ev": {"r2scan": null, "hse06": 5.447, "dielectric_dependent_pbe0": 7.166, "dielectric_dependent_pbe0_with_vibrations": 6.975}, "cations": {"Al": {"anions_around": 4.644, "median_bond_angstrom": 1.814}, "Sc": {"anions_around": 5.6, "median_bond_angstrom": 2.12}}, "largest_force_left_ev_angstrom": 0.052, "structure_from_learned_potential": {"lattice_angstrom": [[11.108, 0.0, 0.0], [0.0, 11.108, 0.0], [0.0, 0.0, 11.108]], "sites_fractional": [["Al", 0.4252, 0.5607, 0.0017], ["O", 0.5203, 0.2429, 0.6221], ["O", 0.5419, 0.5132, 0.9103], ["O", 0.7527, 0.3415, 0.0261], ["Al", 0.0578, 0.222, 0.9986], ["Al", 0.2032, 0.5682, 0.148], ["O", 0.4163, 0.0538, 0.0253], ["Al", 0.5034, 0.1487, 0.9264], ["Al", 0.2653, 0.4624, 0.4482], ["Al", 0.0166, 0.8919, 0.4578], ["Al", 0.5885, 0.8161, 0.5789], ["O", 0.3132, 0.6035, 0.8976], ["O", 0.784, 0.3175, 0.5705], ["O", 0.1545, 0.4649, 0.577], ["O", 0.7921, 0.9363, 0.8512], ["Al", 0.6624, 0.0339, 0.0934], ["Al", 0.6053, 0.3824, 0.9753], ["O", 0.6528, 0.3185, 0.8337], ["Al", 0.0497, 0.5746, 0.5193], ["Al", 0.0103, 0.4162, 0.8214], ["O", 0.8664, 0.731, 0.9902], ["Al", 0.6531, 0.6852, 0.3755], ["O", 0.796, 0.0156, 0.1749], ["O", 0.4063, 0.8446, 0.8969], ["O", 0.9822, 0.0644, 0.7263], ["O", 0.5753, 0.8379, 0.4244], ["O", 0.8627, 0.8635, 0.4902], ["Sc", 0.8096, 0.8288, 0.1433], ["O", 0.0455, 0.5673, 0.7801], ["O", 0.4648, 0.7563, 0.6573], ["Sc", 0.5452, 0.5894, 0.7377], ["O", 0.5618, 0.0845, 0.2111], ["O", 0.391, 0.2079, 0.8265], ["Al", 0.5329, 0.4743, 0.3191], ["O", 0.3838, 0.9988, 0.597], ["O", 0.1907, 0.8077, 0.9851], ["O", 0.644, 0.8812, 0.0516], ["O", 0.4797, 0.6938, 0.0632], ["O", 0.7627, 0.7471, 0.284], ["Al", 0.3456, 0.3124, 0.0877], ["Al", 0.224, 0.7368, 0.3709], ["O", 0.8844, 0.1023, 0.5125], ["O", 0.3397, 0.2066, 0.2044], ["Al", 0.7915, 0.7738, 0.857], ["Al", 0.5432, 0.8007, 0.9599], ["Al", 0.2815, 0.0055, 0.4707], ["Sc", 0.2659, 0.9724, 0.9671], ["Al", 0.7421, 0.4002, 0.1765], ["Al", 0.2789, 0.7571, 0.8671], ["Al", 0.9386, 0.0037, 0.8629], ["O", 0.6888, 0.6906, 0.5474], ["O", 0.2412, 0.9282, 0.7657], ["O", 0.0284, 0.7301, 0.5691], ["O", 0.9931, 0.2649, 0.3586], ["O", 0.7472, 0.2641, 0.2654], ["O", 0.5045, 0.2986, 0.364], ["Al", 0.7527, 0.4638, 0.5185], ["O", 0.6182, 0.4576, 0.6233], ["O", 0.1693, 0.5949, 0.411], ["Al", 0.9827, 0.4958, 0.0918], ["Al", 0.136, 0.0332, 0.7038], ["O", 0.2162, 0.7178, 0.7188], ["O", 0.22, 0.2861, 0.996], ["O", 0.6789, 0.9375, 0.6285], ["O", 0.4463, 0.8908, 0.2279], ["Al", 0.664, 0.2921, 0.6787], ["Al", 0.1041, 0.3143, 0.261], ["O", 0.4844, 0.2882, 0.0158], ["Al", 0.0409, 0.1436, 0.4545], ["Al", 0.6176, 0.1941, 0.3216], ["O", 0.2917, 0.8328, 0.4787], ["O", 0.6778, 0.5094, 0.3871], ["O", 0.9948, 0.88, 0.1152], ["O", 0.0132, 0.8481, 0.8501], ["Al", 0.0313, 0.7263, 0.7371], ["O", 0.3176, 0.3165, 0.5328], ["Al", 0.382, 0.0478, 0.1861], ["O", 0.0998, 0.456, 0.1934], ["Al", 0.4619, 0.3908, 0.5723], ["Al", 0.6826, 0.0188, 0.7686], ["O", 0.6638, 0.1239, 0.964], ["Sc", 0.8951, 0.1523, 0.2448], ["Sc", 0.2377, 0.5321, 0.7478], ["O", 0.4224, 0.4942, 0.4453], ["O", 0.9154, 0.1414, 0.9519], ["Al", 0.7874, 0.2398, 0.8989], ["O", 0.5315, 0.0493, 0.7914], ["Al", 0.8485, 0.7175, 0.5669], ["Al", 0.8963, 0.2055, 0.6474], ["O", 0.3991, 0.4889, 0.6886], ["Al", 0.2388, 0.2271, 0.8473], ["O", 0.8634, 0.7209, 0.7252], ["Al", 0.093, 0.9402, 0.2216], ["O", 0.8578, 0.5001, 0.1775], ["O", 0.3345, 0.4783, 0.1047], ["O", 0.0989, 0.8239, 0.3366], ["O", 0.5192, 0.6412, 0.2985], ["Al", 0.0316, 0.7721, 0.0028], ["O", 0.2056, 0.1403, 0.4189], ["O", 0.0473, 0.2058, 0.1532], ["Al", 0.426, 0.125, 0.6907], ["O", 0.0057, 0.3856, 0.9762], ["O", 0.6362, 0.734, 0.845], ["O", 0.1418, 0.1038, 0.903], ["O", 0.7549, 0.1527, 0.7261], ["Al", 0.4366, 0.7367, 0.2079], ["O", 0.5883, 0.4428, 0.1664], ["O", 0.8998, 0.3143, 0.7797], ["O", 0.2823, 0.6876, 0.2286], ["Al", 0.5362, 0.9677, 0.343], ["O", 0.4004, 0.0586, 0.3681], ["O", 0.0069, 0.0216, 0.3358], ["Al", 0.3274, 0.8448, 0.6444], ["O", 0.2289, 0.9878, 0.1589], ["O", 0.2342, 0.1601, 0.6883], ["O", 0.1189, 0.9812, 0.5469], ["O", 0.1615, 0.3563, 0.7773], ["Al", 0.7686, 0.9973, 0.5058], ["O", 0.2401, 0.3597, 0.3313], ["Al", 0.3396, 0.2313, 0.3669], ["Al", 0.1804, 0.2987, 0.6191], ["O", 0.0412, 0.2434, 0.583], ["O", 0.0769, 0.6246, 0.0596], ["O", 0.8891, 0.5577, 0.522], ["O", 0.6549, 0.0644, 0.4134]]}, "structure_after_r2scan": {"lattice_angstrom": [[10.909, -0.023, 0.134], [-0.023, 10.871, 0.042], [0.134, 0.042, 11.639]], "sites_fractional": [["Al", 0.4202, 0.5717, 0.9897], ["O", 0.5161, 0.2402, 0.6298], ["O", 0.5429, 0.5186, 0.9079], ["O", 0.7448, 0.351, 0.0165], ["Al", 0.0536, 0.2181, 0.0064], ["Al", 0.2018, 0.5704, 0.1463], ["O", 0.4235, 0.0542, 0.0364], ["Al", 0.5044, 0.1417, 0.9253], ["Al", 0.2655, 0.4591, 0.4566], ["Al", 0.019, 0.8888, 0.4586], ["Al", 0.5843, 0.8158, 0.5761], ["O", 0.3328, 0.6243, 0.8749], ["O", 0.7866, 0.3208, 0.5757], ["O", 0.1554, 0.4715, 0.5892], ["O", 0.796, 0.9406, 0.8428], ["Al", 0.6657, 0.0388, 0.0915], ["Al", 0.6025, 0.3813, 0.9556], ["O", 0.652, 0.3148, 0.8273], ["Al", 0.0512, 0.5769, 0.5249], ["Al", 0.0073, 0.4156, 0.8306], ["O", 0.8648, 0.7345, 0.9864], ["Al", 0.6516, 0.6868, 0.3786], ["O", 0.8016, 0.0172, 0.1665], ["O", 0.4053, 0.863, 0.9053], ["O", 0.989, 0.0688, 0.7261], ["O", 0.5706, 0.8365, 0.4292], ["O", 0.8623, 0.8603, 0.4895], ["Sc", 0.8088, 0.826, 0.1405], ["O", 0.0429, 0.5697, 0.7933], ["O", 0.4603, 0.7561, 0.6579], ["Sc", 0.5351, 0.5925, 0.7427], ["O", 0.5656, 0.0868, 0.2103], ["O", 0.3842, 0.1884, 0.8342], ["Al", 0.5341, 0.4726, 0.3306], ["O", 0.3845, 0.9986, 0.591], ["O", 0.1905, 0.8092, 0.9737], ["O", 0.647, 0.8837, 0.0504], ["O", 0.4774, 0.6982, 0.0612], ["O", 0.7537, 0.7575, 0.2824], ["Al", 0.3441, 0.3123, 0.082], ["Al", 0.2292, 0.7312, 0.3688], ["O", 0.8887, 0.1015, 0.518], ["O", 0.3385, 0.212, 0.2033], ["Al", 0.7918, 0.7763, 0.8574], ["Al", 0.5422, 0.8106, 0.9609], ["Al", 0.2881, 0.0049, 0.4669], ["Sc", 0.2656, 0.9755, 0.989], ["Al", 0.733, 0.4004, 0.1639], ["Al", 0.2806, 0.7812, 0.8493], ["Al", 0.9484, 0.0087, 0.8605], ["O", 0.6877, 0.691, 0.5502], ["O", 0.2463, 0.9231, 0.7536], ["O", 0.0282, 0.7328, 0.575], ["O", 0.9947, 0.2643, 0.3582], ["O", 0.7502, 0.265, 0.2539], ["O", 0.5037, 0.2943, 0.3693], ["Al", 0.7492, 0.469, 0.5254], ["O", 0.6151, 0.459, 0.6289], ["O", 0.1695, 0.591, 0.4171], ["Al", 0.9827, 0.4927, 0.0914], ["Al", 0.1393, 0.0267, 0.6918], ["O", 0.211, 0.7173, 0.7119], ["O", 0.219, 0.2753, 0.9956], ["O", 0.6766, 0.9399, 0.6197], ["O", 0.4538, 0.8872, 0.2301], ["Al", 0.6635, 0.2906, 0.6791], ["Al", 0.1085, 0.3127, 0.2625], ["O", 0.4811, 0.2907, 0.0052], ["Al", 0.0421, 0.148, 0.4552], ["Al", 0.6195, 0.1961, 0.3151], ["O", 0.2948, 0.8288, 0.4729], ["O", 0.6768, 0.5137, 0.3988], ["O", 0.0007, 0.87, 0.1205], ["O", 0.0136, 0.8472, 0.8479], ["Al", 0.0295, 0.7263, 0.7385], ["O", 0.313, 0.3163, 0.5364], ["Al", 0.3891, 0.0482, 0.1901], ["O", 0.0999, 0.4524, 0.1902], ["Al", 0.4587, 0.3895, 0.5788], ["Al", 0.6871, 0.012, 0.756], ["O", 0.664, 0.1282, 0.9661], ["Sc", 0.8953, 0.1482, 0.2509], ["Sc", 0.2352, 0.5362, 0.7525], ["O", 0.425, 0.4955, 0.4564], ["O", 0.913, 0.1426, 0.9501], ["Al", 0.7866, 0.2394, 0.8981], ["O", 0.5371, 0.0449, 0.7915], ["Al", 0.8476, 0.7189, 0.5744], ["Al", 0.8988, 0.2066, 0.648], ["O", 0.3956, 0.4811, 0.6944], ["Al", 0.231, 0.2181, 0.8504], ["O", 0.8596, 0.7211, 0.7266], ["Al", 0.0911, 0.9317, 0.2278], ["O", 0.8508, 0.5035, 0.1679], ["O", 0.327, 0.4831, 0.085], ["O", 0.1, 0.8176, 0.341], ["O", 0.5177, 0.6407, 0.3017], ["Al", 0.0315, 0.7713, 0.9992], ["O", 0.2082, 0.1382, 0.4153], ["O", 0.0446, 0.2054, 0.1562], ["Al", 0.423, 0.1162, 0.6972], ["O", 0.003, 0.3826, 0.9788], ["O", 0.6319, 0.7422, 0.8468], ["O", 0.133, 0.0923, 0.9123], ["O", 0.7558, 0.1512, 0.7195], ["Al", 0.4421, 0.731, 0.2048], ["O", 0.5789, 0.4357, 0.1865], ["O", 0.8988, 0.3141, 0.7822], ["O", 0.2825, 0.6836, 0.2289], ["Al", 0.5436, 0.9625, 0.3385], ["O", 0.4057, 0.0574, 0.3636], ["O", 0.0057, 0.0174, 0.3397], ["Al", 0.3214, 0.839, 0.6303], ["O", 0.2321, 0.9825, 0.1673], ["O", 0.2342, 0.1592, 0.694], ["O", 0.1224, 0.9784, 0.5443], ["O", 0.1588, 0.3535, 0.7834], ["Al", 0.7698, 0.9978, 0.5008], ["O", 0.2416, 0.3639, 0.3369], ["Al", 0.342, 0.2315, 0.3614], ["Al", 0.1806, 0.3019, 0.6293], ["O", 0.0448, 0.2473, 0.5795], ["O", 0.0786, 0.6236, 0.0586], ["O", 0.8893, 0.5596, 0.5273], ["O", 0.666, 0.0628, 0.4004]]}, "notes_on_the_results": {"why_null": "Values of r2scan that aren't known to be sound are left out."}, "run_times": ["r²SCAN and HSE06 on the channel's crystal in our DFT code (4 atoms): 11 s on 16 vCPUs (Intel Xeon).", "melt and quench of the insulator on the channel with PET-MAD, 10 runs (302 atoms): 1,386 to 2,720 s each on 16 vCPUs (AMD EPYC).", "r²SCAN relaxation of the stack in our DFT code, 10 runs (392 atoms): 270 to 1,560 s each on 16 vCPUs (AMD EPYC, Intel Xeon).", "melt, quench and vibrations of the glass with PET-MAD, on its energy's gradient, 6 runs (125 atoms): 2,994 to 4,761 s each on 4 vCPUs (AMD EPYC, Intel Xeon).", "r²SCAN relaxation of the glass in our DFT code, 6 runs (125 atoms): 98 to 219 s each on 16 vCPUs (AMD EPYC).", "levels of the glass in our DFT code, once with HSE06 and twice with dielectric-dependent PBE0, 6 runs (125 atoms): 138 to 210 s each on 16 vCPUs (AMD EPYC)."]}